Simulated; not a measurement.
{"step": "SiClN(C(CH3)(NCH3))(CH3)* → SiN(C(CH3)(NCH3))(CH3)* + Cl*", "face": "CsCl-type RuSi(110)", "about": "Part of a network of reactions for the thermal atomic layer deposition of RuSi on itself. The slab was cut from the crystal at rev-vdW-DF2's lattice (a = 2.931 Å), and is 6.3 Å thick, with its lowest 50% of atoms held and Ru and Si outermost. In rev-vdW-DF2 it had the lowest surface energy of 8 endings of 5 low-index faces that aren't polar, each in its smallest cell, at chemical potentials midway between those of the film's equilibria with its two neighbouring solids. In rev-vdW-DF2's tests of this slab with Cl, CO and an adatom, a finer k-mesh than the energies' moved an energy of adsorption by up to 0.03 eV (1.5%), a wider cell (where the site was the same) by 0.02 eV (1.1%), and more held layers by 0.04 eV (2.2%), where the percentages are of those energies' mean size. The film is taken to be this form of the crystal, though it may grow in another, or be amorphous.", "method": "Plane-wave PAW DFT in our DFT code. rev-vdW-DF2 made the structures and vibrations, from starts that learned potentials proposed, and r²SCAN+rVV10, optB88-vdW and RPBE are single points on those structures. optB88-vdW is close kin to rev-vdW-DF2, so their agreement shows little, and RPBE has no dispersion, so it binds large fragments too weakly. A star marks what is adsorbed. Each fragment is alone in its cell on a clean face, where a film that grows is crowded and rough. Energies are electronic, with no zero-point energy unless they say so. The slab is Ru32Si32, with its lowest 32 atoms held, in a cell of 0.97 nm² by 25 Å, with a dipole correction. Its k-mesh is 2×2 shifted for structures and 3×3 for energies, which are extrapolated from a Gaussian smearing of 0.2 eV. Each energy had a search for lower electronic states. rev-vdW-DF2's also tested for a magnet, and the other methods have spin only where it found one. Wavenumbers are with the slab held still, so by the reduced mass the stretch of a bond to one of its atoms is too low, by up to about half where that atom is much the lighter. Reactants and products are each at their lowest found, and apart, from runs that aren't among those timed here. Atoms count as bonded within 1.22 times the sum of their covalent radii plus 0.1 Å, and hollows of different stacking aren't told apart.", "search": "The learned potential PET-MAD began 18 scans and 40 guesses with the bonds half made, and refined the lowest, which it also tried at 24 other places. Another learned potential climbed from 32 copies of the lowest tops. DFT tried 4 of the lowest paths, and a lower one may exist. Moves between sites and conformers are taken to be faster than the step. One calculator jumped between all these structures, which is the likely cause of any warning on its trajectory's energy.", "known_errors": ["Against 15 barriers of small molecules on Ru, Rh, Ir and NiAl, derived from measurements (three are those of functionals that match molecular beams, one of them RPBE), the mean absolute error was 0.41 eV (46% of the mean size) in rev-vdW-DF2, 0.50 (55%) in r²SCAN+rVV10, 0.35 (39%) in optB88-vdW and 0.16 (18%) in RPBE. On average rev-vdW-DF2 put the 7 from the gas 0.56 eV (77%) too low, the 5 splittings on the surface 0.29 eV (31%) too low and the 3 recombinations 0.28 eV (22%) too high. In rev-vdW-DF2, 29 differences between them of over 0.2 eV (0.87 on average) were 58% off, and 86% had the right sign. So rev-vdW-DF2 missed our pass mark (0.2 eV and 25%, with differences under 50% off and 85% right in sign). RPBE met it. Trends between faces are barely tested. No measured case had a halogen, a precursor or a large ligand, or was on Mo or a silicide.", "A random 162 steps were searched again on PET-MAD alone, about three times as hard and from another seed. In rev-vdW-DF2 its top was over 0.1 eV lower (about 14% of a typical barrier) in 24, and that much higher in 11. Only 10 of the lower ones were converged saddles that lead to the products, and those were at most 0.5 eV lower.", "As a test of the program alone, VASP made r²SCAN+rVV10 single points on the same structures for 1099 steps of smaller fragments without spin. Its barriers differed from our DFT code's by a mean 0.004 eV (0.6% of their mean size), and by at most 0.03."], "outcome": "The top is a saddle that was converged on DFT's forces, with a negative curvature along its mode. DFT relaxations from its two sides gave the structures before and after it. Those could stop at 0.05 eV/Å, so either may be a shelf and no true minimum.", "top_above_the_reactants_eV": {"rev-vdW-DF2": 1.03, "r²SCAN+rVV10": 1.08, "optB88-vdW": 1.04, "RPBE": 1.02, "range": "0.06 eV, 6% of their mean size (0.05 eV without RPBE)"}, "reaction_energy_eV": {"rev-vdW-DF2": 0.88, "r²SCAN+rVV10": 0.94, "optB88-vdW": 0.96, "RPBE": 1.01, "range": "0.13 eV, 14% of their mean size (0.08 eV without RPBE)", "signs": "agree"}, "rates": {"about": "By transition-state theory, at kT/h over the highest in free energy of the top and the two sides, with no tunnelling, diffusion or count of equivalent paths. Where two fragments meet, a constant is per site, and is to be multiplied by both coverages. The adsorbate's atoms vibrate harmonically on a rigid slab, with imaginary modes and those under 50 cm⁻¹ raised to that, which understates the entropy of what is loosely bound.", "°C": [200, 300, 400], "forward": {"rev-vdW-DF2_zero_point_change_to_the_top_eV": -0.02, "rev-vdW-DF2_prefactor_over_the_top_at_300_°C_per_s": "5.6e+12", "log10_rate_constant_per_s": {"rev-vdW-DF2": [2.1, 4.0, 5.3], "r²SCAN+rVV10": [1.4, 3.4, 4.8], "optB88-vdW": [1.9, 3.8, 5.1], "RPBE": [2.2, 4.0, 5.4], "range": [0.8, 0.6, 0.6], "range_without_RPBE": [0.7, 0.6, 0.5]}}, "backward": {"rev-vdW-DF2_zero_point_change_to_the_top_eV": -0.01, "rev-vdW-DF2_prefactor_over_the_top_at_300_°C_per_s": "2.7e+12", "log10_rate_constant_per_s": {"rev-vdW-DF2": [11.0, 11.2, 11.4], "r²SCAN+rVV10": [11.0, 11.2, 11.4], "optB88-vdW": [11.6, 11.7, 11.8], "RPBE": [12.4, 12.4, 12.4], "range": [1.4, 1.2, 1.0], "range_without_RPBE": [0.6, 0.5, 0.4]}}}, "in_rev-vdW-DF2": {"apart": {"SiClN(C(CH3)(NCH3))(CH3)*": "N to 1 Si; Si to 2 Ru and 1 Si", "SiN(C(CH3)(NCH3))(CH3)*": "N to 1 Si; Si to 2 Ru and 1 Si", "Cl*": "Cl to 2 Ru"}, "along_the_path": {"before": {"eV_against_the_top_on_the_structures_mesh": -1.01, "parting_Si16–Cl17_Å": 2.13, "bonded": "N to 1 Si; Si to 2 Ru and 1 Si"}, "top": {"eV_against_the_top_on_the_structures_mesh": 0.0, "parting_Si16–Cl17_Å": 2.9, "bonded": "N to 1 Si; Si to 2 Ru and 2 Si; Cl to 1 Si"}, "after": {"eV_against_the_top_on_the_structures_mesh": -0.4, "parting_Si16–Cl17_Å": 4.95, "bonded": "N to 1 Si; Si to 2 Ru and 1 Si; Cl to 1 Ru"}}, "at_the_top": {"bonds_to_the_slab_Å": {"N5–Si(s)": [1.94], "Si16–Ru(s)": [2.26, 2.34], "Si16–Si(s)": [2.77, 2.85], "Cl17–Si(s)": [2.67]}, "own_bonds_Å": {"C1–N5": 1.47, "N5–C6": 1.33, "C6–C7": 1.51, "C6–N11": 1.37, "N11–C12": 1.48, "N11–Si16": 1.79}, "bader_charge_e": -0.19, "bader_charges_e": {"C1": 0.3, "N5": -1.33, "C6": 1.0, "C7": 0.02, "N11": -1.4, "C12": 0.31, "Si16": 1.25, "Cl17": -0.63}, "work_function_eV": {"clean": 5.14, "with_it": 3.35}, "d_band_centre_of_the_bonded_atoms_when_clean_eV": -1.33, "largest_move_of_a_slab_atom_Å": 0.76, "wavenumbers_cm-1": "123i 31 48 64 88 107 120 135 149 197 213 232 239 262 309 337 374 447 493 520 575 671 843 956 1003 1022 1076 1093 1097 1117 1151 1321 1353 1374 1408 1412 1424 1429 1447 1449 1466 1496 2903 2933 2951 2965 2996 3012 3016 3036 3073", "structure_Å": "C1 0.00 0.00 3.15; H2 -0.43 0.65 3.93; H3 0.11 -1.03 3.53; H4 -0.72 -0.03 2.32; N5 1.28 0.53 2.64; C6 2.19 0.90 3.53; C7 1.90 0.70 5.00; H8 2.82 0.65 5.58; H9 1.29 1.53 5.39; H10 1.33 -0.22 5.16; N11 3.38 1.50 3.21; C12 4.14 2.18 4.27; H13 4.91 2.80 3.78; H14 3.50 2.84 4.86; H15 4.66 1.47 4.94; Si16 4.30 1.37 1.68; Cl17 6.34 -0.54 2.45; Si(s) 1.29 0.54 0.70; Si(s) 2.70 2.76 -0.10; Si(s) 6.31 0.35 -0.07; Ru(s) 3.59 0.29 -0.16; Ru(s) 5.29 2.66 -0.01"}}, "notes_on_the_results": {"doubts": ["The top moves an atom of the slab by 0.76 Å, so it doesn't simply lie on the face as that was cut.", "The minimum just after the top lies 0.24 eV below the products apart, so the way back from there is that much higher."]}, "run_times": ["a search for a fragment's poses with the learned potential PET-MAD (81 atoms): 548 s on 16 vCPUs (Intel Xeon).", "a search for a step's saddles with the learned potential PET-MAD (81 atoms): 712 s on 16 vCPUs (AMD EPYC).", "rev-vdW-DF2 search for a saddle and its ends in our DFT code, with the learned potential PET-MAD choosing the steps, 2 runs (81 atoms): 409 to 784 s each on 16 vCPUs (AMD EPYC, Intel Xeon).", "rev-vdW-DF2 relaxation of a slab in our DFT code (64 atoms): 22 s on 16 vCPUs (AMD EPYC).", "rev-vdW-DF2 single point on a slab in our DFT code, with a search for lower electronic states, 3 runs (64 to 81 atoms): 13 to 180 s each on 16 vCPUs (AMD EPYC).", "r²SCAN+rVV10 single point on a slab in our DFT code, with a search for lower electronic states, 2 runs (64 to 81 atoms): 79 to 91 s each on 16 vCPUs (AMD EPYC).", "optB88-vdW single point on a slab in our DFT code, with a search for lower electronic states, 2 runs (64 to 81 atoms): 22 to 50 s each on 16 vCPUs (AMD EPYC, Intel Xeon).", "RPBE single point on a slab in our DFT code, with a search for lower electronic states, 2 runs (64 to 81 atoms): 19 to 64 s each on 16 vCPUs (AMD EPYC, Intel Xeon).", "searches for saddles and their ends with a learned potential, and not DFT (81 atoms): 30 s on one shared H100.", "rev-vdW-DF2 force constants of an adsorbate by finite differences in our DFT code, 3 runs (81 atoms): 435 to 551 s each on 16 vCPUs (Intel Xeon)."]}